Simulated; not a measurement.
{"formula": "NaYGe2Br8", "space_group": "P-1", "property": "Bader charges", "method": {"name": "r²SCAN+rVV10, with Bader's analysis of the density", "program": "our DFT code", "known_error": "In our tests on over 100 crystals, our DFT code's and VASP's mean charges of an element differed by 0.01 e in the median, and by about 0.3 e at most, in perchlorates, where our DFT code's match a calculation with all the electrons."}, "notes": ["Sites are numbered by element in the order of the structure's list, and are given only where an element's atoms differ by 0.05 e or more.", "A Bader charge is not an oxidation state: in a salt it's usually smaller, and in an alloy it also counts how the atoms share the space.", "Our own script averages the atoms' charges, and gives any maximum of the density on a bond between two like atoms of a non-metal or metalloid to those atoms.", "The remaining notes are on the crystal's structure and ground state.", "The gap of a halide in r²SCAN+rVV10 is typically 25 to 35% too narrow, by our tests."], "values": {"mean_charges_e": {"Na": 0.87, "Y": 2.09, "Ge": 1.04, "Br": -0.63}, "charges_of_unlike_sites_e": {"Br1": -0.69, "Br2": -0.62, "Br3": -0.67, "Br4": -0.55}, "mean_basin_volumes_Å3": {"Na": 9.4, "Y": 14.9, "Ge": 18.7, "Br": 38.2}}, "structure": {"cell": {"a": 6.395, "b": 6.92, "c": 8.342, "alpha": 88.97, "beta": 90.01, "gamma": 88.55}, "sites": [["Na", "1a", 0, 0, 0], ["Y", "1b", 0, 0, 0.5], ["Ge", "2i", 0.4781, 0.473, 0.2411], ["Br", "2i", 0.2369, 0.829, 0.2594], ["Br", "2i", 0.2401, 0.3344, 0.4804], ["Br", "2i", 0.2654, 0.8595, 0.745], ["Br", "2i", 0.2604, 0.3511, 0.0163]], "relaxed_in": "r²SCAN+rVV10", "starting_structure": "a calculated one from the Alexandria database"}, "ground_state": {"method": "r²SCAN+rVV10", "program": "our DFT code", "energy_above_hull_meV_per_atom": 31, "magnetic_order": "none"}, "run_times": {"this_property": ["Our DFT code, r²SCAN+rVV10 single point with Bader charges (12 atoms, 108 k-points): 15 s on 16 vCPUs (Intel Xeon)."]}}